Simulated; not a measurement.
{"formula": "In3O4", "space_group": "Fd-3m", "property": "electron–phonon coupling and superconductivity", "method": {"name": "An attempt at harmonic phonons and their coupling to the electrons by linear response in r²SCAN, without spin–orbit coupling", "program": "dft", "known_error": "In our tests, several metals that have been made had an imaginary phonon in PBEsol, and of the 48 that didn't, three had one in r²SCAN."}, "structure": {"origin_choice": 2, "cell": {"a": 9.265}, "sites": [["In", "8a", 0.125, 0.125, 0.125], ["In", "16d", 0.5, 0.5, 0.5], ["O", "32e", 0.2618, 0.2618, 0.2618]], "relaxed_in": "r²SCAN", "starting_structure": "a calculated one from the Alexandria database"}, "values": {"electron_phonon_coupling_lambda": null, "superconducting_temperature_K": null}, "ground_state": {"method": "r²SCAN", "program": "dft", "energy_above_hull_meV_per_atom": 117, "magnetic_order": "none"}, "notes_on_the_results": {"notes": ["No value is given. In r²SCAN it has an imaginary harmonic phonon, of 16.1i meV at q = (1, 0, 0) in the reciprocal axes of the cell that is given. The crystal may distort, or be held by its atoms' own motion, or the functional may be wrong. Over the two modes of that frequency, O has 99% of the atoms' mean square displacement. Of the mean square motion between O and its nearest neighbours (In), 45% is along the bonds and the rest across them."]}, "run_times": {"this_property": ["r²SCAN single point, 2 runs (14 atoms): 3 s (4×4×4 k-mesh) and 10 s (432 k-points) on 4 vCPUs.", "r²SCAN relaxation (14 atoms, 6×6×6 k-mesh, 2 steps): 8 s on 4 vCPUs (Intel Xeon 6975P-C).", "r²SCAN DFPT electron–phonon coupling with its ground state, Boltzmann resistivity and Eliashberg equations, stopped early after an imaginary phonon (14 atoms, 6×6×6 k-mesh, 2×2×2 q-mesh): 1.7 min on 60 vCPUs (Intel Xeon).", "Together these used 1.7 vCPU-hours."]}}